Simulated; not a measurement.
{"formula": "NbNi2Zn2", "space_group": "Cmmm", "property": "relaxed structure and formation energy", "method": {"name": "r²SCAN", "program": "dft", "known_error": "On alloys and other crystals with few anions or none in our tests, it missed measured formation enthalpies by 0.05 eV per atom and volumes by 1.5% on average. Its competing phases and elements may have used any of our builds. Put on one zero, their energies agreed within 0.13 meV per atom in nine of ten, but about one magnetic run in fifty ended in another state."}, "notes": ["A learned potential took the relaxation's first steps, and DFT finished it. No distortion of lower symmetry was looked for, except any that an order of spins or orbitals brings, so the crystal may be unstable against one.", "The hull is built from a list of measured and predicted phases of these elements, in the same method. Most of those were relaxed by a learned potential and then loosely by DFT, which in a few left the potential's cell as it was.", "In our tests the cohesive energies of 22 transition metals missed by 0.4 eV per atom on average, and a compound carries its elements' errors in proportion.", "The states at the Fermi level are averaged over about 0.1 eV.", "The formation energy is relative to bcc Nb, ferromagnetic fcc Ni and hcp Zn.", "Our list of phases has no other structure of this formula, so none was compared."], "values": {"formation_energy_eV_per_atom": -0.139, "energy_above_hull_meV_per_atom": 117, "cohesive_energy_eV_per_atom": 3.87, "band_gap_eV": 0.0, "states_at_fermi_level_per_eV_per_atom": 0.55, "unenhanced_sommerfeld_coefficient_mJ_per_K2_per_mol_of_atoms": 1.31, "density_g_per_cm3": 8.34, "volume_Å3_per_atom": 13.58, "magnetic_order": "none", "dimensions_of_bonding": 3, "is_polar": false, "nearest_neighbours_Å": {"Ni–Zn": 2.48, "Nb–Ni": 2.68}, "neighbours": {"Nb": "8 Ni at 2.68 Å and 4 Nb (2 at 2.69 and 2 at 2.74 Å) [cuboctahedron]", "Ni": "4 Zn at 2.48 Å, 4 Nb at 2.68 Å and 4 Ni (2 at 2.69 and 2 at 2.74 Å) [cuboctahedron]", "Zn": "4 Ni at 2.48 Å and 6 Zn (2 at 2.67, 2 at 2.69 and 2 at 2.74 Å)"}, "shortest_distances_of_other_pairs_Å": {"Nb–Zn": 3.44}, "lowest_mixture_of_other_formulas": [{"formula": "NbNi5Zn2", "space_group": "I4/mmm", "share_of_atoms": 0.64, "formation_energy_eV_per_atom": -0.269, "structure_is_from": "Alexandria"}, {"formula": "NbZn2", "space_group": "P6_3/mmc", "share_of_atoms": 0.36, "formation_energy_eV_per_atom": -0.232, "structure_is_from": "the Materials Project"}], "energy_above_that_mixture_meV_per_atom": 117}, "structure": {"cell": {"a": 2.695, "b": 18.362, "c": 2.744}, "sites": [["Nb", "2a", 0, 0, 0], ["Ni", "4j", 0, 0.3982, 0.5], ["Zn", "4i", 0, 0.1874, 0]], "relaxed_in": "r²SCAN", "before_relaxation": {"source": "a calculated one from the Alexandria database", "space_group": "Cmmm", "cell": {"a": 2.732, "b": 18.703, "c": 2.76}, "sites": [["Nb", "2a", 0, 0, 0], ["Ni", "4j", 0, 0.399, 0.5], ["Zn", "4i", 0, 0.1875, 0]]}}, "notes_on_the_results": {"notes": ["No lower state came from starting with parallel or opposed spins."]}, "run_times": {"relaxation_and_ground_state": ["The learned potential PET-OMat, first guess at the structure, which DFT may not use (5 atoms): 11 s on 4 vCPUs (AMD EPYC).", "r²SCAN single point, 11 runs: from 12 s (5 atoms, 585 k-points, light settings) to 42 s (10 atoms, 320 k-points, spin-polarised, light settings) on 4 vCPUs (Intel Xeon), summing to 4.2 min.", "r²SCAN single point, 2 runs (10 atoms, spin-polarised, light settings): 14 s (400 k-points) and 18 s (320 k-points) on 16 vCPUs.", "r²SCAN relaxation (5 atoms, 630 k-points, 6 steps): 22 s on 4 vCPUs (Intel Xeon).", "r²SCAN relaxation (5 atoms, 1,440 k-points, 4 steps): 9 s on 16 vCPUs (Intel Xeon).", "r²SCAN single point with band energies (5 atoms, 630 k-points, bands at 529 k-points): 29 s on 4 vCPUs (Intel Xeon).", "Together these used 32 vCPU-minutes."]}}